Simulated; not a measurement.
{"formula": "SrTiN2", "space_group": "P4/nmm", "property": "point defect", "of": {"defect": "S on N's site", "site": ["N", "2c", 0.25, 0.25, 0.6765]}, "method": {"name": "HSE06 supercell at one k-point, with the atoms held where r²SCAN left them after a search in PBEsol, and corrected for its size", "program": "VASP 6.6.1, with our DFT code for the band gap and the permittivities, and pydefect 0.10.1 for the correction", "known_error": "Twenty donors' levels were 0.13 eV from measured ones on average, but the eight deeper than 0.1 eV were 0.3 off and the worst 1.2."}, "notes": ["Only the nearest neighbours are listed, so longer bonds may be left out.", "A shallow level's depth isn't the hybrid's own, since the model takes its mass and permittivity from the study in r²SCAN.", "The remaining notes are on the crystal's structure and ground state.", "The gap in r²SCAN is typically 20 to 30% too narrow, by our tests."], "caution": "Some of these results are doubtful; see the notes after them.", "structure": {"origin_choice": 2, "cell": {"a": 3.879, "c": 7.706}, "sites": [["Sr", "2c", 0.25, 0.25, 0.3382], ["Ti", "2c", 0.25, 0.25, 0.9133], ["N", "2a", 0.75, 0.25, 0], ["N", "2c", 0.25, 0.25, 0.6765]], "relaxed_in": "r²SCAN", "starting_structure": "a calculated one from the Materials Project"}, "values": {"host_band_gap_eV": 1.96, "stable_charges": [1, 0], "further_charges_may_be_stable": true, "transition_levels": [{"charges": "+1/0", "above_valence_band_eV": 1.96, "below_conduction_band_eV": 0.0, "kind": "shallow donor"}]}, "ground_state": {"method": "r²SCAN", "program": "our DFT code", "energy_above_hull_meV_per_atom": 0, "magnetic_order": "none"}, "notes_on_the_results": {"notes": ["Charges from +1 to −1 were calculated, in a supercell of 64 atoms whose images lie 10.9 Å apart. There, at one mean-value k-point, away from Γ, VASP relaxed ten defect structures with PBEsol, and then, with r²SCAN, the best at each charge that the defect held. A relaxation stops, often at its first step in the second functional, once it is predicted to gain under 4 meV more in the first or 8 meV in the second, and that gain is counted. One that runs out of steps may have up to 50 meV left. The size correction (after Kumagai and Oba) uses a static permittivity of 19 to 28 by axis. Of two sites it is on the one that is lowest at a charge of +1, by 2.43 eV in PBEsol. Its other charges were started only there, and on another site its levels may differ.", "VASP then ran HSE06 on two of the defect's structures and on the perfect cell, with the atoms held. Those are the states that were stable in r²SCAN or might become so, and the hybrid hasn't tested any other charge. The valence-band top is the perfect cell's highest level, moved by r²SCAN's step from its k-point to the true top, and the gap of 2.0 eV is HSE06's by our DFT code.", "As the Fermi level rises through the gap, the defect's charge goes from +1 to 0. (+1/0) is shallow: no deeper state of its electron was found, and a hydrogen-like model with a calculated band mass of 0.32 free-electron masses binds it by under 0.01 eV. No negative state was found to be stable in the gap.", "Counting from the valence-band top, the study from r²SCAN's energies, in the same gap, has (+1/0) shallow, under 0.01 eV from the conduction-band bottom by a hydrogen-like model.", "At a charge of +1, it has 1 Ti at 2.28 Å and 5 Sr at 2.70 to 2.89 Å, where N had 1 Ti at 1.82 Å and 5 Sr at 2.61 to 2.75 Å.", "At a charge of −1 the extra electrons spread widely from each of the search's usual starting structures that settled in PBEsol, whose conduction band lies too low. So three distorted starting structures were relaxed again at a k-point where that band lies 0.54 eV higher. None gave a settled structure with those electrons localised in the gap. A DX centre isn't ruled out."]}, "run_times": {"this_property": ["Our DFT code, r²SCAN single point (8 atoms, 72 k-points): 4 s on 4 vCPUs (AMD EPYC).", "Our DFT code, HSE06 single point with band energies (8 atoms, 128 k-points, bands at 4 k-points): 36 s on 16 vCPUs (Intel Xeon).", "Our DFT code, r²SCAN single point with band energies (8 atoms, 216 k-points, bands at 4 k-points): 6 s on 4 vCPUs (Intel Xeon 6975P-C).", "Our DFT code, r²SCAN DFPT Γ-point phonons, permittivity and Born charges with their ground state (8 atoms, 192 k-points, further k-points of its own for the field's response): 53 s on 4 vCPUs (Intel Xeon 6975P-C).", "pydefect, finite-size charge corrections, 10 runs: 2 to 3 s each on 4 vCPUs, summing to 21 s.", "Its runs, timed or not, include those on the perfect crystal, and the semilocal search for the defect's structures."]}}